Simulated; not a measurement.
{"material": "amorphous Ga₅₀In₂₇Sn₂₃ oxide", "nominal_atomic_percent": {"Ga": 19.12, "In": 10.33, "O": 61.76, "Sn": 8.8}, "how_its_cells_were_made": "The learned potential PET-MAD-S 1.6 cooled 6 melts of about 102 atoms (starting temperature 3400 to 4200 K) at 76 to 93 K/ps, with its pressure corrected to DFT's, to 45% of their starting temperature, and then to 300 K in a few ps. VASP, in r²SCAN+rVV10 without spin, then relaxed each glass's atoms and volume at 0 K. Springs kept the hot anions from pairing. So fast a quench leaves more disorder than a real glass has, and the composition may really crystallise or unmix.", "cell": "Number 5 of 6. One cell's values scatter about the glass's.", "atoms_in_the_cell": {"Ga": 19, "In": 11, "O": 63, "Sn": 9}, "structure": {"method": "A learned potential's quench, last relaxed in r²SCAN+rVV10 by our DFT code.", "cubic_cell_side_angstrom": 10.76, "positions_angstrom": {"Ga": [[3.37, 9.4, 5.65], [6.26, 2.0, 1.36], [9.49, 6.16, 10.61], [8.47, 0.26, 3.27], [5.87, 4.3, 3.36], [9.16, 3.22, 8.93], [3.21, 6.18, 4.05], [1.47, 7.42, 10.34], [0.88, 4.99, 2.0], [3.57, 5.09, 0.65], [4.65, 5.81, 8.63], [0.6, 1.27, 9.62], [6.48, 9.78, 0.33], [7.39, 5.41, 7.91], [1.88, 0.94, 4.35], [0.75, 3.31, 6.44], [10.09, 2.79, 4.14], [2.37, 10.26, 8.64], [3.22, 2.96, 2.87]], "In": [[5.96, 6.82, 5.38], [6.94, 2.58, 6.26], [2.23, 10.51, 1.09], [10.69, 10.54, 6.32], [4.7, 1.59, 9.27], [1.38, 4.4, 9.22], [4.81, 0.12, 3.09], [9.05, 5.32, 4.79], [9.64, 2.38, 1.17], [4.55, 7.76, 1.55], [9.46, 7.54, 7.48]], "O": [[8.28, 9.62, 10.47], [5.39, 0.35, 1.03], [9.32, 1.38, 9.14], [9.74, 9.54, 7.87], [4.02, 4.66, 3.31], [8.68, 4.01, 10.57], [5.15, 8.93, 6.14], [2.14, 9.15, 7.08], [2.02, 9.17, 10.1], [4.09, 10.6, 8.1], [3.9, 7.41, 8.09], [0.32, 2.92, 10.33], [6.3, 0.08, 9.37], [8.99, 10.35, 5.08], [6.42, 8.64, 1.9], [3.55, 9.44, 2.28], [0.48, 5.57, 0.25], [3.58, 0.23, 4.86], [7.21, 8.86, 7.66], [8.93, 6.13, 8.87], [5.62, 3.66, 5.1], [1.53, 6.26, 3.18], [7.7, 3.61, 7.89], [0.13, 4.31, 5.04], [5.0, 2.57, 7.41], [5.22, 5.66, 1.18], [2.37, 3.95, 1.46], [10.27, 3.9, 2.51], [8.11, 6.29, 6.4], [9.67, 6.95, 3.53], [0.42, 1.72, 5.48], [5.61, 5.55, 7.02], [2.53, 7.86, 4.92], [1.3, 6.5, 8.62], [10.37, 7.86, 10.43], [2.87, 6.81, 0.64], [0.21, 7.35, 6.0], [8.1, 6.36, 1.06], [7.01, 3.68, 2.05], [5.75, 2.95, 10.58], [1.0, 9.98, 4.61], [0.13, 0.37, 0.45], [9.99, 1.32, 3.05], [6.31, 5.72, 9.43], [2.24, 1.31, 2.58], [3.49, 4.71, 9.58], [5.34, 8.51, 10.26], [1.04, 0.63, 7.98], [6.68, 0.27, 4.06], [4.93, 2.25, 2.74], [7.35, 0.68, 6.94], [3.09, 5.56, 5.88], [2.29, 3.47, 7.42], [2.65, 1.01, 10.06], [7.11, 5.76, 3.78], [4.72, 7.17, 3.7], [7.32, 8.21, 4.65], [2.69, 2.77, 4.71], [0.8, 8.87, 2.0], [8.87, 9.34, 2.48], [8.43, 3.24, 4.88], [7.93, 1.16, 1.54], [10.52, 3.89, 7.9]], "Sn": [[8.16, 10.57, 8.66], [2.08, 7.11, 6.87], [7.83, 7.54, 2.79], [7.12, 9.87, 5.69], [0.65, 8.06, 3.87], [3.86, 3.61, 6.14], [9.96, 9.41, 0.83], [5.26, 9.01, 8.34], [6.83, 4.75, 0.36]]}}, "density": {"method": "The volume that VASP's r²SCAN+rVV10 gave after the learned potential's quench.", "known_error": "It was 4% from the measured density (root mean square) in 45 oxide glasses and dense films.", "g_per_cm3": 6.22}, "thermal_conductivity": {"method": "Calculated by the harmonic theory of Allen and Feldman, in r²SCAN+rVV10 without spin, by our plane-wave PAW DFT code. That relaxed the cell's atoms again at its volume, to 0.003 eV/Å, and found its force constants by perturbation theory, at 500 eV and Γ. They were interpolated to 4×4×4 wavevectors, with the long-ranged forces of the Born charges. A mode's diffusivity sums its couplings to the others by the heat flux, and we gave that sum's delta function a Gaussian's standard deviation of 1.1 meV, which is four spacings of the lower half of the modes. The modes have Bose–Einstein statistics, and the structure is frozen at every temperature. Anharmonicity, the long free paths of sound waves, any electrons' heat and a film's interfaces are left out.", "known_error": "It usually reads low, and it failed its check on films. For about 55 bulk oxide glasses at room temperature, it gave a median 0.8 of the measured value, and 0.65 to 1.1 for eight in ten. About a quarter of those were measured as diffusivities, which we multiplied by our own heat capacities. For 19 oxide and nitride films the median was 0.8 too, but that range was 0.5 to 1.6, and it predicted the changes between one laboratory's films no better than assuming none. In–Zn and In–Ga–Zn oxides read 0.45 to 0.75, and no oxide of Hf or Zr could be checked. Other temperatures are nearly unchecked, and the cold values can be much lower still, as Si₃N₄'s was at 100 K.", "at_300_k_w_per_m_k": 0.858, "along_x_y_and_z_at_300_k_w_per_m_k": [0.869, 0.832, 0.872], "by_temperature_w_per_m_k": {"100 K": 0.463, "150 K": 0.619, "200 K": 0.727, "250 K": 0.804, "300 K": 0.858, "400 K": 0.925, "500 K": 0.962, "600 K": 0.984}}, "dielectric_response": {"method": "Perturbation theory in r²SCAN+rVV10 by our DFT code, on a shifted 2×2×2 mesh, with the ions' part from the harmonic modes at Γ. One soft mode can dominate that part in a cell.", "known_error": "These weren't themselves checked against measurements. In 356 oxide cells both constants were a median 2% above those of a method in VASP, whose static constant erred by about 25% against measured oxides. That one was 1.6 to 1.8 times too high for five of nine films with much La or Zr, and only 0.4 to 0.6 of the four highest measured constants, those of Nb₂O₅, SrTa₂O₆, LaLuO₃ and a bismuth borate.", "electronic_dielectric_constant": 4.12, "static_dielectric_constant": 14.6, "mean_born_charges_e": {"Ga": 2.99, "In": 3.36, "O": -2.07, "Sn": 4.07}}, "run_times": ["r²SCAN+rVV10 relaxation, perturbation theory with a field and Allen–Feldman sums in our DFT code (102 atoms): 673 s on 16 vCPUs (AMD EPYC)."]}